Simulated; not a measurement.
{"formula": "InS", "space_group": "Pnnm", "property": "Seebeck coefficient against doping and temperature", "of": {"carriers": "electrons"}, "method": {"name": "Boltzmann equation at a constant relaxation time, on r²SCAN's bands with spin–orbit coupling", "program": "The DFT code and BoltzTraP2 26.3.1", "known_error": "In our only tests with gaps over 1 eV in r²SCAN, on three oxides and TiCoSb, whose gaps reach 2.2 eV, it fell short of all 14 measured coefficients, typically by a third. Our checks add no k-points between the lines that a note describes, so a value can occasionally be off by several times what they show, above all where many bands cross near an edge, as in a supercell."}, "notes": ["Each mass is that of one parabolic band with as many electrons and the same conductivity or Seebeck coefficient.", "The values without an axis are for grains of all orientations side by side.", "While one sign of carrier conducts, the coefficient depends on how the relaxation time changes with energy, and not on its length. The second set of values has scattering in proportion to the density of states, which in doped crystals missed measurements by more, nearly always falling short, and sometimes had the wrong sign.", "Doping only moves the Fermi level in the static crystal's bands, which is crude at 10²¹ per cm³. Phonon drag and polarons are left out, and whether the crystal can be so doped or so heated isn't calculated.", "The remaining notes are on the crystal's structure and ground state.", "The gap in r²SCAN is typically 20 to 30% too narrow, by our tests."], "caution": "Some of these results are doubtful; see the notes after them.", "values": {"net_doping_per_cm3": [1e+18, 1e+19, 1e+20, 1e+21], "seebeck_coefficient_microvolt_per_K": {"300 K": [-444, -251, -91, null], "600 K": [-535, -338, -156, null], "900 K": [-595, -398, -211, -107]}, "seebeck_coefficient_with_scattering_by_density_of_states_microvolt_per_K": {"300 K": [-395, -204, -54, null], "600 K": [-481, -285, -106, 1], "900 K": [-531, -334, -146, -16]}, "seebeck_coefficient_by_axis_microvolt_per_K": {"a": {"300 K": [null, null, -99, -22], "600 K": [-547, -351, -169, -51], "900 K": [-604, -407, -217, -82]}, "b": {"300 K": [-441, -247, null, null], "600 K": [-525, -328, -144, null], "900 K": [-583, -386, -200, null]}, "c": {"300 K": [-448, -254, -97, -41], "600 K": [-546, -349, -169, -74], "900 K": [-610, -413, -226, -103]}}, "conductivity_over_relaxation_time_1e18_per_ohm_m_s": {"300 K": [0.072, 0.72, 6.6, 42], "600 K": [0.066, 0.65, 6.1, 42], "900 K": [0.059, 0.59, 5.6, 42]}, "conductivity_over_relaxation_time_by_axis_1e18_per_ohm_m_s": {"a": {"300 K": [null, null, 3.7, 27], "600 K": [0.037, 0.37, 3.6, 26], "900 K": [0.035, 0.35, 3.4, 25]}, "b": {"300 K": [0.12, 1.2, null, null], "600 K": [0.11, 1.1, 9.5, null], "900 K": [0.091, 0.91, 8.3, 58]}, "c": {"300 K": [0.055, 0.55, 5.3, 45], "600 K": [0.053, 0.53, 5.2, 45], "900 K": [0.051, 0.51, 5.0, 43]}}, "undoped_seebeck_coefficient_microvolt_per_K": {"900 K": -303}, "undoped_seebeck_coefficient_with_scattering_by_density_of_states_microvolt_per_K": {"900 K": -623}, "undoped_seebeck_coefficient_by_axis_microvolt_per_K": {"a": {"900 K": null}, "b": {"900 K": -735}, "c": {"900 K": -248}}, "undoped_conductivity_over_relaxation_time_1e18_per_ohm_m_s": {"900 K": 0.00011}, "undoped_conductivity_over_relaxation_time_by_axis_1e18_per_ohm_m_s": {"a": {"900 K": 0.0001}, "b": {"900 K": 0.00014}, "c": {"900 K": 0.0001}}, "undoped_carriers_of_each_sign_per_cm3": {"900 K": 1200000000000000.0}, "fermi_level_above_the_conduction_band_bottom_eV": {"300 K": [-0.07, 0.0, 0.1, 0.42], "600 K": [-0.19, -0.07, 0.08, 0.4], "900 K": [-0.34, -0.16, 0.04, 0.37]}, "conductivity_mass_in_electron_masses": {"300 K": [0.39, 0.39, 0.42, 0.67], "600 K": [0.43, 0.43, 0.46, 0.66], "900 K": [0.48, 0.48, 0.51, 0.67]}, "seebeck_mass_in_electron_masses": {"300 K": [0.68, 0.68, 0.69, null], "600 K": [0.69, 0.69, 0.69, null], "900 K": [0.73, 0.73, 0.76, 1.3]}, "highest_power_factor_over_relaxation_time_1e10_W_per_m_K2_s": {"300 K": null, "600 K": null, "900 K": 48}, "doping_at_that_power_factor_per_cm3": {"300 K": null, "600 K": null, "900 K": 1e+21}, "seebeck_coefficient_at_that_power_factor_microvolt_per_K": {"300 K": null, "600 K": null, "900 K": -107}, "with_a_coefficient_of_at_least_100_microvolt_per_K": {"highest_power_factor_over_relaxation_time_1e10_W_per_m_K2_s": {"300 K": null, "600 K": null}, "doping_at_that_power_factor_per_cm3": {"300 K": null, "600 K": null}, "seebeck_coefficient_at_that_power_factor_microvolt_per_K": {"300 K": null, "600 K": null}}, "gap_of_these_bands_eV": 1.79}, "structure": {"cell": {"a": 4.706, "b": 10.657, "c": 3.964}, "sites": [["In", "4g", 0.124, 0.1194, 0], ["S", "4g", 0.0419, 0.6552, 0]], "relaxed_in": "r²SCAN", "starting_structure": "a measured one from the Crystallography Open Database"}, "ground_state": {"method": "r²SCAN", "program": "dft", "energy_above_hull_meV_per_atom": 0, "magnetic_order": "none"}, "notes_on_the_results": {"notes": ["The bands have a gap of 1.79 eV, against a gap of 1.79 eV without spin–orbit coupling.", "Within 0.3 eV of their bottom, the conduction bands have minima at a point near k = (0, 0.28, 0) (2 valleys). Here k is in the reciprocal axes of the conventional cell. Valleys with a barrier of under 15 meV between them count as one. Where two bands cross, the interpolation can make the crossing look like a valley.", "The sums count the calculated bands' states within 1.2 eV of the band edges, with BoltzTraP2's limit on the Fermi function's argument (fd._FD_XMAX) set to 60. For the second set, our script finds the mean squared velocity at each energy in bins of 0.005 meV, on up to eight randomly shifted k-meshes.", "BoltzTraP2 interpolated the bands from 1,115 k-points that symmetry leaves distinct, and misses further points near the edges by about 2 meV. The crystal's lattice planes lie up to 10.7 Å apart, so each k-point near a band edge was put on a line of 12 across the zone, at right angles to those planes. As a check, the sums were repeated with lines of half as many, and with a Fourier series that is smoother from one line to the next, each time with other random shifts. That changes the given tables of Seebeck coefficients and conductivities by 5% or less, with a coefficient's size taken as at least 86 μV/K and at most 500. Any that it changes by over 5%, or doesn't give, is null, as is an axis's coefficient wherever its conductivity is. So is any mass or power factor that rests on one, or itself changes by over 10%, or whose best doping isn't settled.", "The undoped values hang on the gap, and the coefficient above all on the assumption that electrons and holes have the same relaxation time. At 900 K they hold only for a perfect crystal, since a real one's defects can outnumber so few carriers. At 300 and 600 K so few carriers cross the gap that they aren't given.", "The highest power factor is sought among the dopings of 10¹⁷ to 10²¹ per cm³ that give the coefficient the carriers' own sign, and leave the Fermi level within 0.5 eV of the gap. At 900 K it is still rising at one of those limits.", "The remaining notes are on the crystal's structure and ground state.", "Its volume ends 7% larger than in the measured structure from which it began, which is beyond the usual error."]}, "run_times": {"this_property": ["r²SCAN+SOC single point with band energies, 4 runs (8 atoms, 48 k-points): from 25 s (bands at 46 k-points) to 93 s (bands at 163 k-points) on 16 vCPUs (Intel Xeon), summing to 4.0 min.", "r²SCAN+SOC single point with band energies, 4 runs (8 atoms, 48 k-points): from 4.9 min (bands at 187 k-points) to 6.0 min (bands at 188 k-points) on 4 vCPUs (Intel Xeon), summing to 23 min.", "BoltzTraP2, band interpolation and Boltzmann transport, 3 runs (8 atoms, 7 bands): from 29 s to 49 s (both of those: 1,115 irreducible k-points) on 4 vCPUs (AMD EPYC), summing to 2.0 min.", "BoltzTraP2, band interpolation and search for valleys (8 atoms, 7 bands, 370 irreducible k-points): 16 s on 4 vCPUs (AMD EPYC).", "Together these used 2.7 vCPU-hours."]}}